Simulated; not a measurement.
{"material": "amorphous SiO₂/largely crystalline HfO₂ with an oxide layer of 75% Gd and 25% Ca", "family": "dipole layers between amorphous silica and largely crystalline hafnia", "design": {"dopant": "Gd", "codopant": "Ca", "share": 25}, "added_cations_1e14_per_cm2": {"Ca": 1.81, "Gd": 5.44}, "method": "Learned potentials made this structure. NEP89 quenched the two films, and PET-MAD relaxed them, and then, with every mass set to 25 u, melted the middle of the stack at 5000 K, held it at 3200 K for 4.5 ps, cooled it to 1400 K in 9 ps and then to 100 K, and relaxed it. r²SCAN in VASP at 420 eV (PAW, Γ point, dipole correction) then relaxed it for up to 12 steps, towards 0.12 eV/Å. Atoms tagged 0 stayed where the potentials put them, and those tagged 2 moved as one body. A threshold shift is the vacuum step of a blank, which is the same stack with a layer of HfO₂, less this stack's. The learned potential is poor for open 4f shells, so it melted Y in place of Gd, and only the DFT relaxation tells the two apart. There Gd is trivalent, with its 4f electrons held in the core, so their levels are left out of the gap. Our DFT code has no PAW file of Eu, Gd or Yb with 4f in the core, so VASP calculated these cells. The undoped ones are our DFT code's.", "check_against_measurements": "This method missed its check: for six elements, differences between mean shifts were 0.32 V off, where 0.25 was allowed and predicting no change gives 0.44. That supports a large change's direction, and not its size. The other quantities are unchecked. No measured shift was compared for Ca. Measured with Gd alone, in other stacks: about −0.35 V from a cap of unknown dose, though +0.11 V without the gate's silicon overlayer (Caraveo-Frescas et al., Applied Physics Letters, 2012).", "limits": "There is no silicon channel, gate metal or fixed charge, and the layer was put at the interface by hand. The potentials have no explicit long-range electrostatics. PET-MAD's energies favour large dipoles more than r²SCAN's do, so it probably exaggerates differences between layers. The slab's free faces can set its gap. The melt's height is fixed by an assumed volume for each oxide, which the added thickness mostly repeats.", "note": "This is one small glass. Its step scatters from glass to glass by 0.6 to 1.2 V, depending on the layer, so only the mean of many is a prediction. A state's shares are of its weight inside VASP's PAW spheres, and another division would give other shares.", "zero_of_the_shifts": "The blank only adds HfO₂ to HfO₂, which should shift nothing, yet its vacuum step lies 0.26 ± 0.05 V from that of the stack with no layer, for an unknown cause. So the zero of these shifts is unsure by about that much, and those from the blank were mostly more negative than the measured ones.", "threshold_shift_of_all_cells_V": {"mean": -0.67, "standard_error": 0.079, "cells": 127, "mean_from_the_stack_with_no_layer": -0.409}, "r2SCAN": {"vacuum_step_hafnia_less_silica_eV": -0.742, "slab_gap_eV": 4.201, "highest_filled_state_shares": {"Si": 0.0, "O": 0.85, "Hf": 0.08, "Ca": 0.0, "Gd": 0.07}, "lowest_empty_state_shares": {"Si": 0.0, "O": 0.14, "Hf": 0.84, "Ca": 0.0, "Gd": 0.02}, "threshold_shift_V": -1.091, "largest_force_left_eV_per_angstrom": 0.285, "dopants": {"Ca": {"effective_coordination_number": 4.28, "oxygen_bond_angstrom": 2.292, "share_of_its_oxygens_on_Si": 0.56, "share_of_its_oxygens_on_Hf": 0.44}, "Gd": {"effective_coordination_number": 4.68, "oxygen_bond_angstrom": 2.245, "share_of_its_oxygens_on_Si": 0.57, "share_of_its_oxygens_on_Hf": 0.43}}, "Si_O_Si_bridges": 38, "oxygens_on_one_Si": 20, "O_O_bonds": 0}, "structure_from_the_learned_potentials": {"cell_angstrom": [10.5, 10.5, 29.0], "elements": "Si O O O O Si O Si O O O O O O O O Si O O O O Si Si O Si Si Si Si O O O O O O O O O Si O O O Si Si O O O Si O Si Si Si Si O O Si O O O O O O O Si Si O O Si Si O Si O O Hf O O O Hf O O Hf O Hf Hf Hf O O O Hf Hf Hf O O O O O O O O O O O Hf O Hf Hf O O O Hf Hf O Hf O Hf O O O O O Hf Hf O O O O O Hf O O O O Hf Hf O Hf O O O O O O O Hf Hf Ca O O O Gd Gd O Gd O O O O Gd O Gd O Gd Ca O", "tags": "1111100110011010000000000111011101111111110010011001101101101011000000012121111111212112121212121221222211211111112122222122211122122111222212221111111111111111111", "positions_angstrom": [[4.049, 1.073, 11.651], [9.216, 5.386, 16.342], [5.082, 0.538, 14.595], [2.874, 5.044, 11.96], [4.197, 0.396, 10.192], [8.188, 0.898, 6.752], [1.486, 5.811, 5.103], [4.071, 3.971, 12.34], [9.764, 9.857, 15.32], [5.612, 6.841, 7.099], [10.018, 4.666, 8.362], [9.522, 3.258, 11.594], [7.43, 1.803, 13.95], [2.063, 1.444, 7.723], [8.506, 9.07, 10.455], [3.98, 1.221, 5.774], [5.26, 0.381, 6.345], [0.76, 6.857, 7.418], [5.217, 0.581, 7.945], [10.128, 4.132, 5.856], [8.543, 2.496, 7.078], [6.962, 6.324, 7.898], [1.515, 7.2, 6.012], [6.756, 0.891, 5.94], [4.861, 9.972, 9.054], [2.727, 6.167, 10.729], [9.904, 1.797, 11.0], [6.258, 0.813, 13.536], [9.312, 0.175, 5.777], [5.939, 6.879, 11.507], [6.836, 1.375, 18.524], [2.733, 7.643, 11.396], [3.102, 7.544, 6.226], [3.351, 10.366, 12.467], [5.542, 1.499, 12.201], [3.322, 2.548, 11.818], [6.205, 9.37, 9.701], [8.204, 6.061, 15.201], [1.534, 10.253, 9.853], [10.355, 1.649, 9.409], [6.575, 5.508, 9.262], [0.152, 4.56, 16.344], [1.259, 4.335, 5.816], [4.125, 8.691, 8.36], [1.492, 5.793, 9.74], [7.865, 5.227, 7.032], [2.407, 1.551, 6.092], [9.401, 9.375, 12.745], [9.826, 8.708, 14.226], [0.943, 5.465, 8.239], [9.067, 4.085, 7.111], [7.692, 9.154, 9.052], [5.812, 4.684, 17.983], [0.387, 9.993, 7.642], [8.235, 9.952, 11.808], [8.888, 7.423, 14.587], [1.448, 0.438, 5.396], [8.46, 0.979, 11.294], [5.465, 4.294, 11.438], [7.754, 7.709, 8.331], [0.514, 1.158, 11.992], [8.077, 10.421, 8.097], [7.457, 2.709, 19.228], [5.555, 5.721, 10.504], [0.643, 8.482, 5.459], [5.111, 9.277, 6.02], [0.287, 9.986, 6.019], [4.492, 8.036, 6.904], [2.027, 2.975, 5.359], [0.948, 0.635, 8.643], [1.867, 4.512, 7.319], [7.885, 5.017, 14.016], [8.544, 9.659, 22.359], [8.207, 4.03, 18.582], [4.663, 9.652, 23.845], [8.744, 2.4, 20.225], [10.249, 0.75, 19.723], [0.826, 2.606, 19.915], [8.785, 7.881, 18.219], [2.428, 6.364, 18.184], [6.135, 6.117, 20.064], [5.056, 7.945, 19.857], [0.709, 0.897, 23.456], [2.454, 9.642, 18.51], [7.429, 0.91, 22.076], [0.767, 5.919, 19.45], [1.193, 8.024, 18.069], [5.961, 0.905, 23.469], [7.402, 6.101, 18.415], [3.301, 6.143, 22.365], [3.609, 2.624, 20.167], [1.854, 9.645, 23.883], [6.142, 9.745, 19.792], [4.663, 6.146, 23.847], [3.542, 6.245, 20.177], [1.856, 6.142, 23.884], [1.294, 0.868, 17.9], [7.109, 6.158, 23.897], [1.858, 2.644, 23.883], [3.63, 9.724, 20.249], [4.713, 4.402, 21.881], [0.712, 7.895, 23.46], [4.71, 0.9, 21.884], [0.71, 4.395, 23.459], [2.39, 2.572, 18.487], [3.316, 2.708, 16.532], [4.666, 2.654, 23.838], [8.835, 6.088, 20.108], [3.448, 0.846, 15.751], [10.187, 7.847, 19.613], [1.325, 5.677, 16.374], [5.1, 0.981, 19.796], [1.768, 1.119, 14.831], [10.084, 4.298, 19.67], [9.956, 0.909, 21.872], [6.664, 9.757, 16.601], [9.961, 7.904, 21.876], [4.714, 7.894, 21.887], [9.914, 9.658, 23.83], [5.96, 4.405, 23.471], [8.547, 6.158, 22.365], [3.816, 0.884, 18.233], [7.432, 7.906, 22.079], [7.109, 2.656, 23.891], [7.106, 9.656, 23.888], [8.88, 9.653, 20.218], [4.782, 4.564, 19.753], [9.224, 0.551, 17.999], [2.183, 0.895, 22.068], [9.915, 6.153, 23.838], [0.359, 3.693, 17.749], [8.545, 2.659, 22.36], [3.299, 9.646, 22.366], [0.918, 9.633, 19.92], [7.613, 9.705, 18.259], [4.382, 7.873, 14.287], [9.958, 4.407, 21.875], [2.187, 7.894, 22.075], [7.431, 4.412, 22.081], [2.183, 4.394, 22.07], [3.179, 4.448, 18.392], [9.917, 2.655, 23.832], [5.962, 7.902, 23.474], [3.299, 2.646, 22.361], [2.288, 7.566, 15.205], [6.128, 2.957, 20.146], [4.079, 5.912, 9.853], [3.736, 8.023, 18.363], [4.738, 8.42, 12.39], [4.589, 4.488, 16.155], [6.892, 6.374, 16.127], [1.336, 9.562, 11.842], [6.822, 9.895, 12.723], [4.381, 3.949, 13.897], [0.102, 3.396, 15.203], [6.302, 7.785, 18.261], [5.274, 8.158, 16.283], [0.825, 8.299, 13.764], [7.601, 3.492, 12.629], [3.083, 9.518, 16.421], [10.385, 1.183, 16.155], [1.258, 2.787, 13.341], [3.758, 6.362, 16.529]]}, "structure_after_r2SCAN": {"cell_angstrom": [10.5, 10.5, 29.0], "elements": "Si O O O O Si O Si O O O O O O O O Si O O O O Si Si O Si Si Si Si O O O O O O O O O Si O O O Si Si O O O Si O Si Si Si Si O O Si O O O O O O O Si Si O O Si Si O Si O O Hf O O O Hf O O Hf O Hf Hf Hf O O O Hf Hf Hf O O O O O O O O O O O Hf O Hf Hf O O O Hf Hf O Hf O Hf O O O O O Hf Hf O O O O O Hf O O O O Hf Hf O Hf O O O O O O O Hf Hf Ca O O O Gd Gd O Gd O O O O Gd O Gd O Gd Ca O", "tags": "1111100110011010000000000111011101111111110010011001101101101011000000012121111111212112121212121221222211211111112122222122211122122111222212221111111111111111111", "positions_angstrom": [[4.147, 1.038, 11.652], [9.437, 5.186, 16.197], [5.224, 0.313, 14.533], [2.969, 5.02, 11.906], [4.215, 0.378, 10.193], [8.188, 0.898, 6.752], [1.486, 5.811, 5.103], [4.158, 3.928, 12.229], [9.922, 9.628, 15.259], [5.612, 6.841, 7.099], [10.018, 4.666, 8.362], [9.545, 3.264, 11.43], [7.529, 1.709, 13.946], [2.063, 1.444, 7.723], [8.567, 9.046, 10.414], [3.98, 1.221, 5.774], [5.26, 0.381, 6.345], [0.76, 6.857, 7.418], [5.217, 0.581, 7.945], [10.128, 4.132, 5.856], [8.543, 2.496, 7.078], [6.962, 6.324, 7.898], [1.515, 7.2, 6.012], [6.756, 0.891, 5.94], [4.861, 9.972, 9.054], [2.797, 6.149, 10.676], [9.951, 1.79, 10.94], [6.398, 0.687, 13.517], [9.312, 0.175, 5.777], [6.04, 6.784, 11.423], [7.144, 1.048, 18.273], [2.846, 7.628, 11.317], [3.102, 7.544, 6.226], [3.446, 10.359, 12.49], [5.657, 1.408, 12.191], [3.418, 2.507, 11.734], [6.216, 9.37, 9.697], [8.417, 5.849, 15.048], [1.574, 10.258, 9.828], [10.34, 1.635, 9.345], [6.618, 5.434, 9.201], [0.361, 4.32, 16.162], [1.259, 4.335, 5.816], [4.125, 8.691, 8.36], [1.532, 5.785, 9.724], [7.865, 5.227, 7.032], [2.407, 1.551, 6.092], [9.555, 9.291, 12.694], [9.982, 8.513, 14.14], [0.943, 5.465, 8.239], [9.067, 4.085, 7.111], [7.706, 9.152, 9.048], [6.153, 4.354, 17.764], [0.387, 9.993, 7.642], [8.374, 9.889, 11.79], [9.038, 7.226, 14.43], [1.448, 0.438, 5.396], [8.541, 0.937, 11.308], [5.512, 4.208, 11.295], [7.754, 7.709, 8.331], [0.575, 1.156, 11.909], [8.077, 10.421, 8.097], [7.78, 2.37, 18.986], [5.603, 5.651, 10.426], [0.643, 8.482, 5.459], [5.111, 9.277, 6.02], [0.287, 9.986, 6.019], [4.492, 8.036, 6.904], [2.027, 2.975, 5.359], [0.948, 0.635, 8.643], [1.867, 4.512, 7.319], [8.074, 4.837, 13.857], [8.915, 9.313, 22.092], [8.518, 3.708, 18.371], [5.034, 9.306, 23.578], [9.076, 2.056, 19.976], [10.589, 0.42, 19.501], [1.153, 2.283, 19.667], [9.147, 7.563, 17.964], [2.771, 6.038, 18.0], [6.469, 5.779, 19.818], [5.41, 7.628, 19.614], [1.08, 0.552, 23.189], [2.765, 9.31, 18.281], [7.8, 0.564, 21.809], [1.1, 5.553, 19.205], [1.539, 7.67, 17.883], [6.331, 0.559, 23.202], [7.727, 5.786, 18.175], [3.672, 5.797, 22.098], [3.951, 2.283, 19.916], [2.225, 9.299, 23.616], [6.471, 9.434, 19.541], [5.034, 5.801, 23.58], [3.891, 5.912, 19.915], [2.226, 5.797, 23.616], [1.611, 0.559, 17.662], [7.479, 5.813, 23.63], [2.229, 2.298, 23.616], [3.975, 9.403, 19.994], [5.084, 4.057, 21.614], [1.082, 7.55, 23.193], [5.08, 0.554, 21.617], [1.081, 4.05, 23.192], [2.702, 2.244, 18.281], [3.421, 2.399, 16.284], [5.037, 2.309, 23.571], [9.18, 5.766, 19.853], [3.521, 0.528, 15.569], [10.518, 7.513, 19.367], [1.581, 5.37, 16.184], [5.422, 0.647, 19.532], [1.868, 0.84, 14.612], [10.401, 3.973, 19.435], [10.327, 0.564, 21.605], [7.008, 9.451, 16.371], [10.331, 7.558, 21.609], [5.084, 7.549, 21.62], [10.284, 9.313, 23.563], [6.331, 4.059, 23.204], [8.917, 5.813, 22.098], [4.117, 0.564, 17.966], [7.802, 7.561, 21.812], [7.48, 2.31, 23.624], [7.477, 9.31, 23.621], [9.231, 9.295, 19.974], [5.139, 4.227, 19.513], [9.522, 0.253, 17.836], [2.553, 0.549, 21.801], [10.286, 5.807, 23.571], [0.573, 3.378, 17.513], [8.915, 2.314, 22.093], [3.67, 9.3, 22.099], [1.25, 9.311, 19.672], [7.951, 9.362, 18.022], [4.569, 7.644, 14.102], [10.329, 4.061, 21.608], [2.558, 7.548, 21.808], [7.802, 4.066, 21.814], [2.554, 4.049, 21.803], [3.53, 4.107, 18.142], [10.288, 2.309, 23.565], [6.333, 7.557, 23.207], [3.67, 2.301, 22.094], [2.498, 7.204, 14.988], [6.457, 2.618, 19.91], [4.129, 5.869, 9.773], [4.089, 7.721, 18.126], [4.902, 8.396, 12.268], [4.831, 4.138, 15.99], [7.11, 6.114, 15.974], [1.437, 9.529, 11.848], [6.977, 9.804, 12.696], [4.551, 3.817, 13.754], [0.23, 3.214, 14.986], [6.684, 7.49, 18.072], [5.507, 7.901, 16.11], [0.963, 8.085, 13.659], [7.634, 3.346, 12.482], [3.265, 9.18, 16.203], [10.552, 1.018, 15.994], [1.462, 2.668, 13.255], [4.009, 6.048, 16.328]]}, "run_times": ["melt and quench of 2 cells with the learned potential PET-MAD, 64 runs (163 atoms): 2,271 to 5,568 s each on 4 vCPUs (AMD EPYC, Intel Xeon).", "r²SCAN relaxation in VASP, 127 runs (163 atoms): 936 to 10,244 s each on 16 vCPUs (AMD EPYC, Intel Xeon).", "HSE06 single point in VASP, 4 runs (163 atoms): 1,462 to 2,427 s each on 16 vCPUs (AMD EPYC, Intel Xeon)."]}